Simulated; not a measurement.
{"formula": "LiSbF4", "space_group": "P2_13", "property": "point defect", "of": {"defect": "Sb vacancy"}, "method": {"name": "r²SCAN supercell at one k-point, searched from several starting structures in PBEsol, corrected for its size, and set against HSE06's band edges", "program": "VASP 6.6.1, with our DFT code for the band edges and the permittivity, and pydefect 0.10.1 for the correction"}, "notes": ["Charges from +1 to −3 were calculated, in a supercell of 48 atoms whose images lie 9.7 Å apart. There, at one mean-value k-point, away from Γ, VASP relaxed six defect structures with PBEsol, and then, with r²SCAN, the best at each charge that the defect held. A relaxation stops, often at its first step in the second functional, once it is predicted to gain under 4 meV more in the first or 8 meV in the second, and that gain is counted. One that runs out of steps may have up to 50 meV left. The size correction (after Kumagai and Oba) uses a static permittivity of 49.", "The band edges are HSE06's, by our DFT code, 6.7 eV apart. Aligned by the mean electrostatic potential, HSE06's valence-band top lies 0.60 eV below r²SCAN's, and its conduction-band bottom 0.31 eV above r²SCAN's, whose gap is 5.77 eV with the supercell's settings. These values leave out spin–orbit coupling, which narrows the ground state's gap by 0.08 eV. Unless it is said below, a deep level stays put while those edges move, so its depth changes by that edge's shift.", "The remaining notes are on the crystal's structure and ground state.", "The gap of a halide in r²SCAN is typically 25 to 35% too narrow, by our tests."], "caution": "Some of these results are doubtful; see the notes after them.", "structure": {"cell": {"a": 6.845}, "sites": [["Li", "4a", 0.0837, 0.0837, 0.0837], ["Sb", "4a", 0.3999, 0.3999, 0.3999], ["F", "4a", 0.928, 0.928, 0.928], ["F", "12b", 0.039, 0.6252, 0.1806]], "relaxed_in": "r²SCAN", "starting_structure": "a calculated one from the Materials Project"}, "values": {"stable_charges": null, "transition_levels": null, "formation_energy_with_fermi_level_at_valence_band_top_eV": null, "formation_energy_with_fermi_level_in_mid_gap_eV": null}, "ground_state": {"method": "r²SCAN", "program": "our DFT code", "energy_above_hull_meV_per_atom": 0, "magnetic_order": "none"}, "notes_on_the_results": {"notes": ["The defect's levels aren't settled, since at a charge of −1 and −3 the whole cell rearranged. Started from the same rearrangement, the perfect supercell gains nothing that matters in PBEsol, so the rearrangement is the defect's own, and reaches too far for this cell.", "These further numbers aren't settled. States at a charge of −1 and −3 aren't counted, since the whole cell rearranged. If they are counted, then by r²SCAN's own states, at −1 and −3, (−1/−3) lies 2.58 eV above the valence-band top. The formation energy in mid-gap is then 0.96 eV, under the conditions of growth that favour the defect most.", "The remaining notes are on the crystal's structure and ground state.", "Learned potentials relaxed some other structures of this formula and put them higher, and DFT didn't calculate them, so one may still be lower."], "on_the_method": {"known_error": "This sort of defect wasn't checked systematically, but donors' levels deeper than 0.1 eV were 0.4 eV from measured ones on average, and anion vacancies' 0.6 eV; formation energies were 0.5 eV off for Schottky and Frenkel pairs, nearly all in halides, and a like calculation of neutral oxygen vacancies was 0.8 eV off."}}, "run_times": {"this_property": ["Our DFT code, r²SCAN single point (24 atoms, 32 k-points): 7 s on 4 vCPUs (AMD EPYC).", "Our DFT code, HSE06 single point with band energies (24 atoms, 3×3×3 k-mesh, bands at 3 k-points): 59 s on 16 vCPUs (AMD EPYC).", "Our DFT code, r²SCAN single point with band energies (24 atoms, 54 k-points, bands at 4 k-points): 13 s on 4 vCPUs (AMD EPYC).", "Our DFT code, r²SCAN DFPT Γ-point phonons, permittivity and Born charges with their ground state (24 atoms, 32 k-points, further k-points of its own for the field's response): 36 s on 16 vCPUs (AMD EPYC).", "pydefect, finite-size charge corrections, 10 runs: 2 to 3 s each on 4 vCPUs, summing to 24 s.", "Its runs, timed or not, include those on the perfect crystal, and any on an element, but not those behind its hull of competing phases."]}}